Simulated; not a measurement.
{"material": "amorphous SiO₂/largely crystalline HfO₂ with an oxide layer of 50% Ca and 50% Mg", "family": "dipole layers between amorphous silica and largely crystalline hafnia", "design": {"dopant": "Mg", "codopant": "Ca", "share": 50}, "added_cations_1e14_per_cm2": {"Ca": 3.63, "Mg": 3.63}, "method": "Learned potentials made this structure. NEP89 quenched the two films, and PET-MAD relaxed them, and then, with every mass set to 25 u, melted the middle of the stack at 5000 K, held it at 3200 K for 4.5 ps, cooled it to 1400 K in 9 ps and then to 100 K, and relaxed it. r²SCAN at 500 eV (PAW, Γ point, dipole correction) then relaxed it for up to 12 steps, towards 0.12 eV/Å. Atoms tagged 0 stayed where the potentials put them, and those tagged 2 moved as one body. The undoped stacks' and crystalline oxides' values were calculated beforehand in the DFT code, with the same PAW files. A threshold shift is the vacuum step of a blank, which is the same stack with a layer of HfO₂, less this stack's.", "check_against_measurements": "This method missed its check: for six elements, differences between mean shifts were 0.32 V off, where 0.25 was allowed and predicting no change gives 0.44. That supports a large change's direction, and not its size. The other quantities are unchecked. No measured shift was compared for Ca.", "limits": "There is no silicon channel, gate metal or fixed charge, and the layer was put at the interface by hand. The potentials have no explicit long-range electrostatics. PET-MAD's energies favour large dipoles more than r²SCAN's do, so it probably exaggerates differences between layers. The slab's free faces can set its gap. The melt's height is fixed by an assumed volume for each oxide, which the added thickness mostly repeats.", "note": "This is one small glass. Its step scatters from glass to glass by 0.6 to 1.2 V, depending on the layer, so only the mean of many is a prediction. A state's shares are as the DFT code divides it among the atoms, and another division would give other shares.", "zero_of_the_shifts": "The blank only adds HfO₂ to HfO₂, which should shift nothing, yet its vacuum step lies 0.26 ± 0.05 V from that of the stack with no layer, for an unknown cause. So the zero of these shifts is unsure by about that much, and those from the blank were mostly more negative than the measured ones.", "threshold_shift_of_all_cells_V": {"mean": -0.598, "standard_error": 0.076, "cells": 128, "mean_from_the_stack_with_no_layer": -0.333}, "r2SCAN": {"vacuum_step_hafnia_less_silica_eV": 0.336, "slab_gap_eV": 3.485, "highest_filled_state_shares": {"O": 0.93, "Si": 0.0, "Hf": 0.06, "Mg": 0.01, "Ca": 0.0}, "lowest_empty_state_shares": {"O": 0.66, "Si": 0.22, "Hf": 0.02, "Mg": 0.04, "Ca": 0.06}, "threshold_shift_V": -1.39, "largest_force_left_eV_per_angstrom": 0.107, "dopants": {"Ca": {"effective_coordination_number": 4.15, "oxygen_bond_angstrom": 2.339, "share_of_its_oxygens_on_Si": 0.65, "share_of_its_oxygens_on_Hf": 0.59}, "Mg": {"effective_coordination_number": 4.21, "oxygen_bond_angstrom": 2.022, "share_of_its_oxygens_on_Si": 0.44, "share_of_its_oxygens_on_Hf": 0.61}}, "Si_O_Si_bridges": 40, "oxygens_on_one_Si": 16, "O_O_bonds": 0}, "structure_from_the_learned_potentials": {"cell_angstrom": [10.5, 10.5, 28.0], "elements": "O Si O O O Si Si Si Si O O Si O O Si O O Si O O O Si O O O O O Si Si Si O O O O O Si O Si O Si O O O Si Si O O O Si Si O O Si O Si O O O O O O Si O O Si O O O O O O Si Hf O O Hf O Hf O Hf O O Hf O Hf O O O O O Hf Hf Hf O O Hf O O O Hf O Hf O Hf O O O O Hf Hf Hf Hf O Hf O O O Hf O O O O O Hf O Hf O O O O Hf O O O O Hf O O O O O Hf O O Mg Ca Ca Ca O O Mg O Ca O Mg O Mg O O O", "tags": "0001011010000111101011011110001101000101110000011001111010000110010101112222112111222211111122212211222211112211122221122121221111122111212222111111111111111111", "positions_angstrom": [[9.705, 2.914, 5.135], [5.353, 4.503, 6.546], [2.316, 9.972, 5.66], [6.13, 3.63, 10.541], [0.91, 6.389, 7.476], [9.812, 5.558, 11.711], [2.838, 1.198, 10.84], [0.956, 6.766, 5.877], [1.227, 6.953, 13.547], [6.154, 0.969, 7.742], [7.594, 1.298, 5.573], [10.492, 2.656, 8.286], [0.578, 3.699, 7.19], [7.748, 8.466, 10.05], [3.86, 5.484, 13.604], [1.873, 7.295, 9.95], [1.891, 10.378, 10.267], [9.18, 1.547, 5.912], [5.54, 9.856, 9.679], [6.654, 5.392, 6.167], [9.089, 4.468, 12.671], [7.853, 9.575, 15.509], [1.204, 1.643, 8.664], [7.392, 2.729, 13.583], [10.356, 6.853, 12.57], [4.173, 6.426, 14.953], [4.189, 3.925, 13.751], [7.882, 5.614, 7.172], [3.874, 9.891, 6.197], [2.011, 6.292, 8.662], [0.75, 6.749, 15.06], [6.343, 6.224, 9.786], [5.508, 2.968, 6.029], [1.892, 8.347, 13.032], [10.183, 0.298, 5.562], [0.75, 9.684, 6.125], [4.953, 0.424, 5.494], [7.812, 6.963, 9.516], [9.308, 1.839, 7.51], [1.27, 3.892, 10.276], [9.803, 0.294, 9.757], [2.076, 2.648, 10.912], [0.666, 5.363, 5.053], [6.073, 1.426, 6.176], [3.725, 6.947, 6.359], [9.153, 5.271, 6.328], [5.13, 4.514, 8.167], [2.176, 4.756, 9.219], [8.96, 2.856, 13.174], [10.303, 4.247, 5.869], [4.221, 5.457, 5.902], [10.304, 3.46, 9.646], [0.762, 0.154, 9.072], [9.432, 1.861, 11.97], [6.297, 4.577, 9.322], [3.804, 10.355, 7.761], [10.022, 9.693, 12.03], [2.442, 7.147, 5.423], [4.506, 8.368, 6.122], [0.769, 9.697, 7.759], [0.193, 8.203, 5.66], [6.695, 9.466, 10.78], [5.866, 8.667, 11.913], [7.91, 7.113, 7.823], [4.909, 0.551, 8.71], [9.367, 10.022, 15.307], [7.689, 4.542, 8.393], [4.089, 1.47, 9.773], [3.37, 6.848, 7.955], [3.351, 0.816, 12.294], [8.946, 6.172, 10.438], [9.244, 0.364, 11.332], [0.929, 6.608, 22.508], [0.921, 2.606, 20.94], [0.929, 5.131, 21.124], [4.427, 1.354, 22.52], [1.852, 4.522, 16.41], [2.731, 10.264, 17.214], [2.678, 5.458, 22.94], [1.076, 4.192, 18.307], [0.838, 2.368, 17.473], [4.312, 9.323, 14.34], [6.176, 4.017, 21.414], [6.179, 0.206, 22.947], [0.925, 1.351, 22.52], [7.925, 10.385, 21.126], [6.427, 6.708, 18.632], [6.268, 1.445, 18.668], [2.741, 3.771, 19.292], [7.602, 9.15, 17.104], [5.874, 5.012, 17.617], [4.35, 2.398, 18.744], [7.927, 6.607, 22.511], [4.424, 7.855, 20.933], [0.927, 10.386, 21.119], [5.967, 0.002, 17.353], [2.676, 2.648, 22.894], [7.922, 2.607, 20.934], [7.312, 8.226, 14.693], [10.4, 1.097, 16.166], [6.179, 7.897, 22.888], [7.926, 1.356, 22.518], [4.428, 10.382, 21.131], [2.677, 4.016, 21.418], [6.154, 3.91, 19.238], [9.755, 2.552, 14.576], [2.864, 0.998, 18.888], [7.358, 4.674, 16.318], [6.177, 9.269, 21.416], [9.676, 9.272, 21.404], [5.438, 7.968, 13.834], [2.494, 6.402, 16.422], [4.74, 6.381, 12.544], [4.428, 6.602, 22.515], [2.671, 7.9, 22.885], [9.669, 2.652, 22.896], [7.923, 7.857, 20.926], [0.755, 8.162, 18.495], [9.434, 7.159, 17.663], [9.678, 5.462, 22.938], [4.426, 5.131, 21.125], [4.128, 6.283, 17.679], [9.677, 7.902, 22.875], [4.573, 7.861, 18.841], [4.424, 2.603, 20.935], [2.676, 9.268, 21.41], [4.526, 3.623, 17.141], [0.7, 10.249, 17.694], [9.685, 3.954, 19.183], [1.997, 8.319, 16.775], [7.994, 8.012, 18.761], [9.678, 0.208, 22.936], [6.177, 5.456, 22.939], [9.641, 8.979, 19.397], [2.688, 8.81, 19.228], [8.292, 2.39, 18.863], [2.672, 0.205, 22.939], [6.165, 9.189, 19.253], [7.926, 5.134, 21.123], [0.929, 7.856, 20.922], [6.174, 2.648, 22.889], [9.675, 4.019, 21.419], [1.396, 6.246, 18.231], [6.761, 0.29, 15.481], [7.715, 2.845, 15.527], [9.027, 6.33, 15.681], [4.312, 7.354, 10.544], [3.108, 2.792, 15.571], [8.611, 1.871, 16.922], [4.509, 9.1, 17.266], [0.884, 1.144, 19.28], [0.741, 4.926, 11.352], [5.514, 2.594, 12.362], [4.313, 1.121, 16.855], [0.88, 8.517, 11.332], [9.474, 1.116, 19.444], [2.646, 10.092, 13.759], [7.573, 0.225, 11.276], [1.91, 0.635, 15.413], [2.281, 5.726, 13.279]]}, "structure_after_r2SCAN": {"cell_angstrom": [10.5, 10.5, 28.0], "elements": "O Si O O O Si Si Si Si O O Si O O Si O O Si O O O Si O O O O O Si Si Si O O O O O Si O Si O Si O O O Si Si O O O Si Si O O Si O Si O O O O O O Si O O Si O O O O O O Si Hf O O Hf O Hf O Hf O O Hf O Hf O O O O O Hf Hf Hf O O Hf O O O Hf O Hf O Hf O O O O Hf Hf Hf Hf O Hf O O O Hf O O O O O Hf O Hf O O O O Hf O O O O Hf O O O O O Hf O O Mg Ca Ca Ca O O Mg O Ca O Mg O Mg O O O", "tags": "0001011010000111101011011110001101000101110000011001111010000110010101112222112111222211111122212211222211112211122221122121221111122111212222111111111111111111", "positions_angstrom": [[9.705, 2.914, 5.135], [5.353, 4.503, 6.546], [2.316, 9.972, 5.66], [6.134, 3.624, 10.521], [0.91, 6.389, 7.476], [9.86, 5.64, 11.617], [2.859, 1.234, 10.801], [0.956, 6.766, 5.877], [1.243, 7.09, 13.465], [6.154, 0.969, 7.742], [7.594, 1.298, 5.573], [10.492, 2.656, 8.286], [0.578, 3.699, 7.19], [7.744, 8.513, 9.994], [3.89, 5.594, 13.489], [1.852, 7.319, 9.916], [1.915, 10.398, 10.248], [9.18, 1.547, 5.912], [5.521, 9.862, 9.668], [6.654, 5.392, 6.167], [9.062, 4.562, 12.498], [7.903, 9.805, 15.287], [1.204, 1.643, 8.664], [7.427, 2.837, 13.447], [10.396, 6.942, 12.458], [4.282, 6.505, 14.839], [4.188, 4.03, 13.588], [7.882, 5.614, 7.172], [3.874, 9.891, 6.197], [2.011, 6.292, 8.662], [0.723, 6.98, 14.96], [6.369, 6.238, 9.782], [5.508, 2.968, 6.029], [1.922, 8.457, 12.914], [10.183, 0.298, 5.562], [0.75, 9.684, 6.125], [4.953, 0.424, 5.494], [7.818, 7.0, 9.496], [9.308, 1.839, 7.51], [1.286, 3.912, 10.262], [9.808, 0.299, 9.717], [2.078, 2.666, 10.898], [0.666, 5.363, 5.053], [6.073, 1.426, 6.176], [3.725, 6.947, 6.359], [9.153, 5.271, 6.328], [5.13, 4.514, 8.167], [2.189, 4.756, 9.19], [8.984, 2.967, 13.034], [10.303, 4.247, 5.869], [4.221, 5.457, 5.902], [10.318, 3.483, 9.63], [0.774, 0.158, 9.065], [9.455, 1.93, 11.859], [6.301, 4.592, 9.326], [3.804, 10.355, 7.761], [9.991, 9.736, 11.992], [2.442, 7.147, 5.423], [4.506, 8.368, 6.122], [0.769, 9.697, 7.759], [0.193, 8.203, 5.66], [6.716, 9.512, 10.747], [5.903, 8.716, 11.867], [7.91, 7.113, 7.823], [4.909, 0.551, 8.71], [9.417, 10.257, 15.075], [7.689, 4.542, 8.393], [4.081, 1.513, 9.709], [3.37, 6.848, 7.955], [3.43, 0.868, 12.228], [9.022, 6.254, 10.334], [9.241, 0.418, 11.289], [0.992, 6.95, 22.27], [0.984, 2.948, 20.701], [0.992, 5.473, 20.886], [4.49, 1.696, 22.282], [1.868, 4.796, 16.216], [2.817, 10.519, 17.053], [2.742, 5.8, 22.702], [1.111, 4.471, 18.108], [0.891, 2.644, 17.254], [4.342, 9.385, 14.212], [6.24, 4.359, 21.176], [6.242, 0.548, 22.708], [0.988, 1.693, 22.281], [7.988, 10.727, 20.887], [6.491, 7.022, 18.335], [6.335, 1.763, 18.44], [2.802, 4.082, 19.052], [7.684, 9.448, 16.894], [5.895, 5.305, 17.372], [4.411, 2.703, 18.527], [7.991, 6.949, 22.272], [4.487, 8.197, 20.694], [0.99, 10.728, 20.88], [6.046, 0.3, 17.136], [2.739, 2.99, 22.656], [7.985, 2.949, 20.696], [7.383, 8.391, 14.55], [10.446, 1.292, 16.017], [6.243, 8.239, 22.649], [7.99, 1.698, 22.28], [4.491, 10.724, 20.893], [2.74, 4.358, 21.18], [6.187, 4.246, 18.996], [9.824, 2.752, 14.407], [2.926, 1.308, 18.678], [7.394, 4.948, 16.081], [6.24, 9.611, 21.177], [9.739, 9.614, 21.166], [5.483, 8.035, 13.779], [2.533, 6.659, 16.281], [4.726, 6.488, 12.41], [4.491, 6.944, 22.277], [2.734, 8.242, 22.647], [9.733, 2.994, 22.658], [7.986, 8.199, 20.687], [0.813, 8.451, 18.311], [9.496, 7.433, 17.481], [9.741, 5.804, 22.7], [4.49, 5.473, 20.886], [4.16, 6.567, 17.515], [9.741, 8.244, 22.637], [4.666, 8.159, 18.621], [4.487, 2.945, 20.697], [2.739, 9.61, 21.172], [4.564, 3.903, 16.902], [0.76, 10.521, 17.513], [9.713, 4.264, 18.94], [2.058, 8.588, 16.561], [8.065, 8.314, 18.548], [9.742, 0.55, 22.698], [6.24, 5.798, 22.7], [9.7, 9.299, 19.159], [2.764, 9.134, 18.981], [8.354, 2.67, 18.656], [2.736, 0.547, 22.701], [6.241, 9.51, 19.017], [7.99, 5.476, 20.884], [0.992, 8.198, 20.683], [6.237, 2.99, 22.651], [9.738, 4.361, 21.181], [1.442, 6.524, 18.044], [6.783, 0.488, 15.209], [7.772, 3.111, 15.364], [9.006, 6.626, 15.525], [4.291, 7.508, 10.493], [3.045, 3.018, 15.429], [8.633, 2.068, 16.72], [4.6, 9.379, 17.049], [0.959, 1.455, 19.078], [0.792, 4.969, 11.326], [5.508, 2.609, 12.36], [4.374, 1.388, 16.642], [0.846, 8.566, 11.278], [9.561, 1.434, 19.239], [2.669, 10.195, 13.7], [7.576, 0.293, 11.201], [1.951, 0.848, 15.236], [2.294, 5.856, 13.267]]}, "run_times": ["melt and quench of 2 cells with the learned potential PET-MAD, 64 runs (160 atoms): 2,110 to 10,808 s each on 4 vCPUs (AMD EPYC, Intel Xeon).", "r²SCAN relaxation, 128 runs (160 atoms): 82 to 822 s each on 16 vCPUs (AMD EPYC, Intel Xeon).", "HSE06 single point, 4 runs (160 atoms): 378 to 899 s each on 16 vCPUs (AMD EPYC, Intel Xeon)."]}